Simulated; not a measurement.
{"formula": "HfTiS4", "space_group": "P2/m", "property": "refractive index and optical absorption", "method": {"name": "r²SCAN+rVV10 by independent particles, moved to HSE06's gap, without excitons, local fields, phonons or spin–orbit coupling", "program": "dft", "known_error": "In our tests on 54 crystals with direct gaps over 1.2 eV, it missed the refractive index measured below the gap by 3% on average, while Abbe numbers were about a quarter too high, and absorption near the edge was often only half the measured."}, "notes": ["Local fields would lower the index and the absorption most for light polarised perpendicular to its layers. In our tests on four layered semiconductors, that index less the one within the layers was 0.2 to 0.6 too high, so a large birefringence may be half the real one, and a small one many times too small or of the wrong sign.", "The onsets share the error of HSE06's gap. In our tests on 150 semiconductors to which it gave 1 to 4 eV, HSE06 missed the measured gap by 0.3 eV on average, and was up to about 1 eV too narrow in ionic ones."], "caution": "Some of these results are doubtful; see the notes after them.", "values": {"refractive_index_at_long_wavelengths": 3.2, "electronic_permittivity": 10.2, "refractive_index_at_589_nm": 4.0, "refractive_index_at_589_nm_by_polarisation": {"along c": 3.38, "along b": 4.13, "along a": 4.41}, "birefringence_at_long_wavelengths": 0.576, "birefringence_at_589_nm": 1.026, "abbe_number": null, "onset_of_direct_absorption_at_1_per_μm_eV": 1.32, "onset_above_band_gap_eV": 0.19, "onset_of_direct_absorption_at_10_per_μm_eV": 1.86, "direct_absorption_at_589_nm_per_μm": 19, "efficiency_of_an_ideal_solar_cell_0.5_μm_thick_by_direct_absorption_percent": 26.3}, "structure": {"cell": {"a": 6.107, "b": 3.527, "c": 5.803, "beta": 90.07}, "sites": [["Hf", "1a", 0, 0, 0], ["Ti", "1e", 0.5, 0.5, 0], ["S", "2m", 0.344, 0, 0.2415], ["S", "2n", 0.1769, 0.5, 0.7517]], "relaxed_in": "r²SCAN+rVV10", "starting_structure": "a calculated one from the Alexandria database"}, "ground_state": {"method": "r²SCAN+rVV10", "program": "dft", "energy_above_hull_meV_per_atom": 18, "magnetic_order": "none"}, "notes_on_the_results": {"notes": ["Every transition is moved up by 0.57 eV, which makes the least direct gap 1.29 eV, as in HSE06. The band gap in HSE06 is 1.13 eV, and without phonons nothing is absorbed between the two.", "The transition across r²SCAN+rVV10's least direct gap, at Γ, is weak: its Kane energy 2|p|²/m is 0.45 eV, as a mean over polarisations. That is summed over the 3 transitions within about 0.03 eV of the lowest. The first transition at that point whose mean Kane energy is 1 eV or more lies 0.43 eV higher.", "Some polarisation reaches 1 per μm at 1.32 eV, and at 1.70 eV all of them do, a spread of 0.38 eV. The first polarisation lies along b and the last at 15° from c, 90° apart.", "Up to 8 eV, the mean ε₂, smoothed by 0.1 eV, has peaks of 15 at 2.8 eV and 8.6 at 4.7 eV.", "Light of 589 nm lies above the direct gap, so the index there is the real part of a complex one, which we haven't tested and which can change fast with the wavelength. The mean index rises by 0.1011 from 656 to 486 nm, for an Abbe number of 29.6, which doesn't count, since the crystal absorbs at or near those wavelengths.", "Sunlight (AM1.5G) offers 43.4 mA/cm² above the band gap of 1.13 eV, of which a film 500 nm thick on a mirror, with no reflection at its front, absorbs 34.4 by direct transitions. With only the radiative loss of a perfect absorber with that gap, a film's efficiency would be 26.3%.", "Spin–orbit coupling, which is left out, narrows the least direct gap by 0.06 eV, and may move the onsets by as much.", "The remaining notes are on the crystal's structure and ground state.", "At its size, the gap in r²SCAN+rVV10 is typically 20 to 40% too narrow, by our tests, and can be under half the real one."]}, "run_times": {"this_property": ["HSE06 single point with band energies (6 atoms, 128 k-points, bands at 5 k-points): 16 s on 16 vCPUs (AMD EPYC).", "r²SCAN+rVV10 single point with independent-particle optics (6 atoms, 240 k-points, 60-point k-mesh for the optics, 66 bands, k·p interpolation between the k-points): 34 s on 4 vCPUs (AMD EPYC).", "r²SCAN+rVV10 single point with independent-particle optics (6 atoms, 240 k-points, 1 k-point for the optics, 20 empty bands): 22 s on 4 vCPUs (AMD EPYC).", "Together these used 8.0 vCPU-minutes."]}}